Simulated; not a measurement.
{"material": "amorphous SiO₂/largely crystalline HfO₂ with an oxide layer of 50% Eu and 50% Zr", "family": "dipole layers between amorphous silica and largely crystalline hafnia", "design": {"dopant": "Zr", "codopant": "Eu", "share": 50}, "added_cations_1e14_per_cm2": {"Eu": 3.63, "Zr": 3.63}, "method": "Learned potentials made this structure. NEP89 quenched the two films, and PET-MAD relaxed them, and then, with every mass set to 25 u, melted the middle of the stack at 5000 K, held it at 3200 K for 4.5 ps, cooled it to 1400 K in 9 ps and then to 100 K, and relaxed it. r²SCAN in VASP at 420 eV (PAW, Γ point, dipole correction) then relaxed it for up to 12 steps, towards 0.12 eV/Å. Atoms tagged 0 stayed where the potentials put them, and those tagged 2 moved as one body. A threshold shift is the vacuum step of a blank, which is the same stack with a layer of HfO₂, less this stack's. The learned potential is poor for open 4f shells, so it melted Y in place of Eu, and only the DFT relaxation tells the two apart. There Eu is trivalent, with its 4f electrons held in the core, so their levels are left out of the gap. Our DFT code has no PAW file of Eu, Gd or Yb with 4f in the core, so VASP calculated these cells. The undoped ones are our DFT code's.", "check_against_measurements": "This method missed its check: for six elements, differences between mean shifts were 0.32 V off, where 0.25 was allowed and predicting no change gives 0.44. That supports a large change's direction, and not its size. The other quantities are unchecked. No measured shift was compared for Eu. No measured shift was compared for Zr.", "limits": "There is no silicon channel, gate metal or fixed charge, and the layer was put at the interface by hand. The potentials have no explicit long-range electrostatics. PET-MAD's energies favour large dipoles more than r²SCAN's do, so it probably exaggerates differences between layers. The slab's free faces can set its gap. The melt's height is fixed by an assumed volume for each oxide, which the added thickness mostly repeats.", "note": "This is one small glass. Its step scatters from glass to glass by 0.6 to 1.2 V, depending on the layer, so only the mean of many is a prediction. A state's shares are of its weight inside VASP's PAW spheres, and another division would give other shares.", "zero_of_the_shifts": "The blank only adds HfO₂ to HfO₂, which should shift nothing, yet its vacuum step lies 0.26 ± 0.05 V from that of the stack with no layer, for an unknown cause. So the zero of these shifts is unsure by about that much, and those from the blank were mostly more negative than the measured ones.", "threshold_shift_of_all_cells_V": {"mean": -0.274, "standard_error": 0.07, "cells": 127, "mean_from_the_stack_with_no_layer": -0.013}, "r2SCAN": {"vacuum_step_hafnia_less_silica_eV": -0.752, "slab_gap_eV": 3.866, "highest_filled_state_shares": {"Si": 0.0, "O": 0.91, "Hf": 0.05, "Zr": 0.02, "Eu": 0.02}, "lowest_empty_state_shares": {"Si": 0.0, "O": 0.13, "Hf": 0.19, "Zr": 0.68, "Eu": 0.0}, "threshold_shift_V": -0.849, "largest_force_left_eV_per_angstrom": 0.075, "dopants": {"Eu": {"effective_coordination_number": 5.14, "oxygen_bond_angstrom": 2.315, "share_of_its_oxygens_on_Si": 0.35, "share_of_its_oxygens_on_Hf": 0.71}, "Zr": {"effective_coordination_number": 5.54, "oxygen_bond_angstrom": 2.1, "share_of_its_oxygens_on_Si": 0.04, "share_of_its_oxygens_on_Hf": 0.96}}, "Si_O_Si_bridges": 42, "oxygens_on_one_Si": 12, "O_O_bonds": 0}, "structure_from_the_learned_potentials": {"cell_angstrom": [10.5, 10.5, 29.0], "elements": "Si Si Si Si O Si O O O O O O O O Si O Si O O O O Si Si O Si O Si Si O Si O Si O O Si O O Si Si O Si O O O Si O Si O O O O O O O O Si O O O Si O O O O O O Si O O O Si O O O O Hf Hf Hf O O Hf O Hf O Hf O O Hf O O Hf Hf O O Hf Hf O O Hf Hf O O O O Hf O O Hf O Hf O O Hf O O O O O O O Hf O O O O Hf Hf O O O O O Hf Hf O O O O O O O O Hf Hf O O O O Zr Eu Zr O O Eu Zr O O O O Eu Eu O O Zr O O", "tags": "1011010101001010100110011001000000101001000111001101111100101101010111101222222221111221111221211111112211122121212122121112112122111222121222221111111111111111111111", "positions_angstrom": [[8.303, 1.059, 14.831], [0.029, 0.477, 6.145], [6.889, 0.719, 10.004], [2.373, 1.958, 10.012], [0.359, 4.674, 5.505], [10.254, 3.607, 10.724], [9.82, 3.483, 7.528], [9.881, 3.69, 12.321], [0.684, 6.24, 7.715], [6.676, 8.739, 13.088], [0.181, 1.954, 5.493], [3.672, 9.9, 7.797], [10.404, 7.378, 10.11], [10.15, 7.222, 5.516], [5.038, 3.459, 9.385], [7.643, 7.976, 5.594], [10.341, 6.099, 9.114], [6.54, 6.491, 7.392], [8.519, 3.264, 5.225], [5.549, 10.423, 9.563], [1.345, 8.989, 11.936], [5.299, 6.483, 8.404], [2.772, 0.63, 7.195], [3.719, 6.445, 13.153], [7.884, 9.688, 12.517], [7.267, 3.893, 7.447], [9.726, 9.904, 8.666], [2.419, 5.973, 13.958], [4.418, 3.445, 7.896], [9.18, 8.419, 6.021], [9.658, 9.838, 5.345], [4.358, 3.107, 6.326], [4.987, 6.878, 5.314], [2.139, 1.494, 8.423], [9.91, 6.372, 14.264], [1.559, 10.446, 6.353], [3.6, 9.87, 16.189], [0.732, 6.16, 6.085], [6.57, 6.749, 5.804], [5.246, 7.93, 9.063], [3.713, 6.039, 5.976], [9.44, 8.628, 7.64], [3.912, 6.239, 7.58], [6.271, 2.332, 9.737], [4.431, 9.339, 9.161], [3.726, 9.733, 12.953], [8.556, 4.02, 8.402], [9.779, 0.637, 7.589], [7.214, 0.405, 11.603], [8.508, 6.136, 13.398], [2.232, 6.563, 5.584], [0.942, 2.533, 10.517], [5.444, 5.121, 9.474], [9.114, 8.913, 11.756], [8.856, 3.302, 9.867], [0.054, 8.715, 11.016], [7.074, 5.351, 5.154], [8.817, 5.601, 8.725], [0.915, 6.697, 13.678], [9.993, 3.36, 5.916], [0.422, 4.945, 10.089], [2.625, 0.772, 11.073], [3.708, 4.437, 5.628], [0.278, 9.835, 9.827], [3.584, 1.677, 6.237], [2.153, 4.381, 13.797], [7.146, 3.866, 5.822], [3.675, 2.977, 10.198], [3.399, 8.995, 10.346], [8.208, 0.001, 9.308], [2.794, 9.761, 11.66], [5.812, 2.971, 5.592], [1.138, 10.137, 17.171], [0.736, 6.642, 23.793], [7.74, 6.642, 23.786], [4.24, 0.023, 22.316], [5.989, 2.688, 23.416], [7.739, 0.025, 22.317], [5.989, 4.158, 22.024], [9.491, 6.686, 21.831], [9.488, 2.687, 23.423], [9.442, 8.385, 17.869], [4.355, 6.302, 16.826], [8.97, 0.512, 19.025], [2.32, 6.57, 19.635], [5.99, 6.686, 21.83], [9.49, 4.158, 22.032], [9.444, 6.751, 19.409], [9.2, 2.336, 14.353], [8.112, 6.158, 17.797], [2.584, 1.463, 19.737], [7.74, 5.273, 22.313], [7.735, 3.835, 23.844], [3.428, 10.188, 19.533], [0.739, 5.275, 22.319], [2.365, 1.035, 16.026], [3.057, 7.633, 17.932], [4.381, 4.371, 16.161], [0.97, 4.188, 17.809], [4.399, 3.457, 18.253], [5.613, 7.644, 18.016], [5.995, 10.381, 19.07], [2.486, 1.438, 21.834], [2.488, 9.411, 22.032], [8.274, 4.136, 13.835], [2.882, 4.917, 18.26], [1.392, 1.239, 14.327], [0.737, 0.025, 22.319], [5.991, 1.435, 21.833], [7.176, 0.872, 17.916], [2.485, 6.689, 21.835], [0.698, 5.435, 20.174], [4.239, 5.274, 22.315], [6.733, 1.468, 14.526], [4.241, 6.64, 23.789], [8.557, 0.759, 16.378], [9.488, 9.41, 22.027], [4.24, 3.833, 23.842], [4.066, 2.771, 20.018], [5.99, 9.407, 22.026], [7.602, 4.204, 17.785], [7.84, 5.29, 20.16], [7.834, 7.876, 19.908], [0.738, 1.392, 23.794], [4.095, 1.708, 15.002], [0.069, 9.739, 18.782], [2.489, 2.687, 23.419], [2.673, 6.483, 15.542], [7.738, 9.084, 23.844], [0.736, 9.085, 23.844], [0.739, 0.463, 20.251], [5.735, 5.052, 18.256], [0.721, 3.074, 14.202], [2.488, 7.937, 23.42], [4.24, 9.082, 23.843], [0.739, 3.835, 23.846], [5.979, 2.48, 17.213], [7.739, 1.392, 23.793], [1.205, 3.013, 16.197], [4.238, 1.391, 23.788], [2.489, 4.16, 22.03], [9.488, 1.438, 21.837], [5.989, 7.936, 23.416], [9.488, 7.936, 23.417], [5.716, 6.948, 15.456], [3.114, 1.926, 17.74], [4.228, 6.084, 20.215], [9.622, 7.513, 15.361], [6.3, 6.606, 19.726], [5.105, 10.24, 14.524], [5.53, 3.123, 15.131], [0.996, 2.764, 19.3], [6.274, 9.847, 16.567], [1.116, 7.836, 16.501], [9.547, 2.27, 19.809], [10.012, 4.825, 14.856], [9.538, 3.803, 18.251], [0.548, 6.166, 17.746], [8.597, 10.308, 13.85], [7.646, 7.949, 16.598], [5.82, 6.625, 13.324], [6.278, 4.328, 13.511], [7.495, 4.01, 15.76], [4.575, 9.438, 18.004], [7.614, 2.579, 19.149], [0.741, 8.058, 19.694]]}, "structure_after_r2SCAN": {"cell_angstrom": [10.5, 10.5, 29.0], "elements": "Si Si Si Si O Si O O O O O O O O Si O Si O O O O Si Si O Si O Si Si O Si O Si O O Si O O Si Si O Si O O O Si O Si O O O O O O O O Si O O O Si O O O O O O Si O O O Si O O O O Hf Hf Hf O O Hf O Hf O Hf O O Hf O O Hf Hf O O Hf Hf O O Hf Hf O O O O Hf O O Hf O Hf O O Hf O O O O O O O Hf O O O O Hf Hf O O O O O Hf Hf O O O O O O O O Hf Hf O O O O Zr Eu Zr O O Eu Zr O O O O Eu Eu O O Zr O O", "tags": "1011010101001010100110011001000000101001000111001101111100101101010111101222222221111221111221211111112211122121212122121112112122111222121222221111111111111111111111", "positions_angstrom": [[8.285, 1.281, 14.635], [0.029, 0.477, 6.145], [6.882, 0.735, 9.959], [2.396, 1.949, 10.004], [0.359, 4.674, 5.505], [10.277, 3.586, 10.622], [9.82, 3.483, 7.528], [9.862, 3.765, 12.169], [0.684, 6.24, 7.715], [6.754, 8.85, 13.024], [0.181, 1.954, 5.493], [3.672, 9.9, 7.797], [10.411, 7.358, 10.113], [10.15, 7.222, 5.516], [5.032, 3.466, 9.382], [7.643, 7.976, 5.594], [10.348, 6.097, 9.102], [6.54, 6.491, 7.392], [8.519, 3.264, 5.225], [5.532, 10.413, 9.582], [1.336, 9.036, 11.915], [5.299, 6.483, 8.404], [2.772, 0.63, 7.195], [3.572, 6.551, 12.6], [7.943, 9.787, 12.449], [7.267, 3.893, 7.447], [9.726, 9.904, 8.666], [2.32, 6.11, 13.488], [4.418, 3.445, 7.896], [9.18, 8.419, 6.021], [9.658, 9.838, 5.345], [4.358, 3.107, 6.326], [4.987, 6.878, 5.314], [2.139, 1.494, 8.423], [9.833, 6.486, 13.83], [1.559, 10.446, 6.353], [3.488, 10.068, 15.819], [0.732, 6.16, 6.085], [6.57, 6.749, 5.804], [5.275, 7.93, 9.068], [3.713, 6.039, 5.976], [9.44, 8.628, 7.64], [3.912, 6.239, 7.58], [6.266, 2.334, 9.684], [4.431, 9.326, 9.135], [3.79, 9.562, 12.768], [8.556, 4.02, 8.402], [9.779, 0.637, 7.589], [7.237, 0.491, 11.55], [8.449, 6.185, 12.969], [2.232, 6.563, 5.584], [0.953, 2.49, 10.514], [5.444, 5.128, 9.473], [9.136, 8.974, 11.692], [8.854, 3.261, 9.826], [0.071, 8.711, 10.989], [7.074, 5.351, 5.154], [8.817, 5.601, 8.725], [0.799, 6.745, 13.14], [9.993, 3.36, 5.916], [0.47, 4.898, 9.982], [2.699, 0.741, 11.016], [3.708, 4.437, 5.628], [0.309, 9.816, 9.788], [3.584, 1.677, 6.237], [2.106, 4.507, 13.428], [7.146, 3.866, 5.822], [3.678, 2.985, 10.196], [3.317, 8.935, 10.219], [8.195, -0.014, 9.279], [2.793, 9.709, 11.555], [5.812, 2.971, 5.592], [1.043, 10.463, 16.826], [0.651, 6.854, 23.268], [7.654, 6.853, 23.26], [4.154, 0.234, 21.79], [5.903, 2.899, 22.89], [7.653, 0.236, 21.792], [5.903, 4.37, 21.498], [9.406, 6.898, 21.305], [9.402, 2.899, 22.897], [9.405, 8.614, 17.305], [4.216, 6.52, 16.373], [8.797, 0.693, 18.747], [2.22, 6.815, 19.141], [5.905, 6.897, 21.305], [9.404, 4.37, 21.506], [9.376, 6.962, 18.89], [9.196, 2.53, 14.175], [8.023, 6.385, 17.313], [2.498, 1.684, 19.246], [7.654, 5.484, 21.787], [7.649, 4.047, 23.318], [3.391, 10.417, 19.185], [0.654, 5.486, 21.793], [2.317, 1.249, 15.654], [2.947, 7.87, 17.479], [4.276, 4.587, 15.744], [0.847, 4.459, 17.371], [4.294, 3.725, 17.846], [5.49, 7.859, 17.536], [5.894, 10.559, 18.727], [2.4, 1.65, 21.308], [2.402, 9.622, 21.506], [8.194, 4.254, 13.564], [2.771, 5.165, 17.782], [1.371, 1.425, 13.94], [0.651, 0.237, 21.793], [5.905, 1.647, 21.307], [7.05, 1.116, 17.641], [2.4, 6.901, 21.309], [0.609, 5.653, 19.652], [4.153, 5.485, 21.789], [6.755, 1.717, 14.223], [4.155, 6.851, 23.263], [8.489, 1.006, 16.188], [9.402, 9.621, 21.501], [4.154, 4.044, 23.316], [3.936, 3.029, 19.584], [5.904, 9.619, 21.501], [7.502, 4.435, 17.431], [7.758, 5.512, 19.636], [7.789, 8.116, 19.363], [0.653, 1.604, 23.268], [4.049, 1.899, 14.616], [-0.112, 9.968, 18.352], [2.403, 2.898, 22.893], [2.583, 6.699, 15.041], [7.652, 9.295, 23.318], [0.65, 9.296, 23.319], [0.661, 0.716, 19.741], [5.642, 5.291, 17.811], [0.676, 3.24, 13.895], [2.402, 8.149, 22.894], [4.154, 9.294, 23.317], [0.654, 4.047, 23.32], [5.899, 2.736, 16.877], [7.654, 1.604, 23.267], [1.189, 3.188, 15.854], [4.152, 1.602, 23.262], [2.403, 4.371, 21.504], [9.403, 1.65, 21.311], [5.904, 8.147, 22.89], [9.402, 8.148, 22.891], [5.556, 7.116, 15.004], [3.129, 2.116, 17.318], [4.132, 6.332, 19.695], [9.553, 7.72, 14.815], [6.225, 6.862, 19.216], [5.122, 10.433, 14.226], [5.444, 3.335, 14.766], [0.942, 3.013, 18.816], [6.192, 10.109, 16.244], [1.009, 8.157, 16.012], [9.501, 2.513, 19.37], [9.948, 5.007, 14.561], [9.449, 4.059, 17.815], [0.458, 6.43, 17.278], [8.643, 10.467, 13.752], [7.568, 8.178, 16.056], [5.697, 6.76, 12.853], [6.213, 4.456, 13.138], [7.395, 4.246, 15.414], [4.468, 9.65, 17.623], [7.557, 2.826, 18.782], [0.622, 8.303, 19.221]]}, "run_times": ["melt and quench of 2 cells with the learned potential PET-MAD, 64 runs (166 atoms): 3,130 to 5,239 s each on 4 vCPUs (AMD EPYC, Intel Xeon).", "r²SCAN relaxation in VASP, 128 runs (166 atoms): 823 to 12,157 s each on 16 vCPUs (AMD EPYC, Intel Xeon).", "HSE06 single point in VASP, 4 runs (166 atoms): 1,653 to 2,322 s each on 16 vCPUs (AMD EPYC, Intel Xeon)."]}